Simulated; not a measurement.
{"formula": "TbMgCo4", "space_group": "F-43m", "property": "surface energy and work function", "of": {"face": "(1 0 0)", "termination": "half a plane of Mg, with 2 Co at 0.88 Å beneath it as cut"}, "method": {"name": "r²SCAN on a slab", "program": "our DFT code", "known_error": "In our r²SCAN tests on four faces of Fe and Ni, work functions were 0.25 to 1.0 eV too low, and Fe's mean surface energy matched measurement; other magnets' are untested."}, "notes": ["The slab was started in the crystal's magnetic order, and no other was tried at the face.", "The surface stress is rough: in our test on one face of a metal, it went from 0.8 to 1.9 N/m with the mesh and the thickness.", "The moments are sizes, for each element's outermost atoms, however deep those lie. Each is within a sphere whose radius is about 0.4 of its atom's shortest bond, so a change in that bond at the face changes the value by that alone.", "The cut leaves half of one plane on each side, and a face that ends in a whole plane can have very different values.", "The cut breaks 24.4 Mg–Co (2.91 Å), 16.3 Co–Co (2.48 Å), 16.3 Tb–Co (2.91 Å) and 8.1 Tb–Mg (3.04 Å) bonds per nm², for the two new faces together.", "The slab is bare and stoichiometric. A learned potential (PET-OMat) chose its cut and starting positions, from which r²SCAN relaxed it. A reconstruction may have been missed, and no other thickness was tried.", "The remaining notes are on the crystal's structure and ground state.", "Tb is calculated as trivalent, with its 4f electrons held in the core, so their moment and levels are left out. Its PAW file is pslibrary's, regenerated with an added f projector that was set by agreement with VASP.", "r²SCAN puts the magnetic metals Cr, Fe and Co too low in energy beside many of their compounds, so one that has been made can seem unstable, most of all where that element is among its competing phases.", "r²SCAN can give a metal moments that are too large, or that the real one lacks, and can choose the wrong order."], "values": {"surface_energy_J_per_m2": 1.8, "work_function_eV": 3.89, "tensile_surface_stress_averaged_over_directions_N_per_m": 1.2, "outer_atoms_move_out_from_slab_middle_A": {"Mg": 0.0}, "moment_within_spheres_of_topmost_atoms_μB": {"Co": 1.78}, "their_moment_within_spheres_in_the_crystal_μB": {"Co": 1.71}}, "structure": {"cell": {"a": 7.016}, "sites": [["Tb", "4a", 0, 0, 0], ["Mg", "4c", 0.25, 0.25, 0.25], ["Co", "16e", 0.6252, 0.6252, 0.6252]], "relaxed_in": "r²SCAN", "starting_structure": "a calculated one from the Materials Project", "slab": {"atoms": 36, "thickness_A": 10.5, "surface_cell": {"a": 7.02, "b": 7.02, "gamma": 90.0}}}, "ground_state": {"method": "r²SCAN", "program": "our DFT code", "energy_above_hull_meV_per_atom": 24, "magnetic_order_without_4f_moments": "ferromagnetic"}, "notes_on_the_results": {"notes": ["Another cut of this face gives 1.91 J/m², as the mean of its two sides."]}, "run_times": {"this_property": ["The learned potential PET-OMat, first guess at the structure, which DFT may not use (6 atoms): 8 s on 4 vCPUs (AMD EPYC).", "The learned potential PET-OMat, screening and relaxations of candidate slabs, 3 runs (at most 96 atoms): from 32 s (1 face) to 2.2 min (7 faces) on 16 vCPUs, summing to 3.4 min.", "Our DFT code, r²SCAN relaxation in a fixed cell (18 atoms, 64 k-points, spin-polarised, cell with vacuum, 4 steps): 1.8 min on 4 vCPUs (Intel Xeon 6975P-C).", "Our DFT code, r²SCAN relaxation in a fixed cell, 4 runs (spin-polarised, cell with vacuum, 5 steps): from 1.7 min (18 atoms, 64 k-points) to 4.3 min (30 atoms, 48 k-points) on 16 vCPUs, summing to 11 min.", "Our DFT code, r²SCAN relaxation in a fixed cell (30 atoms, 48 k-points, spin-polarised, cell with vacuum, 7 steps): 9 s on one H100 GPU.", "Our DFT code, r²SCAN single point, 4 runs (spin-polarised): from 85 s (18 atoms, 121 k-points, cell with vacuum) to 22 min (12 atoms, 1,216 k-points) on 4 vCPUs, summing to 31 min.", "Our DFT code, r²SCAN single point, 7 runs (spin-polarised): from 2.0 min (12 atoms, 1,232 k-points) to 6.8 min (36 atoms, 64 k-points, cell with vacuum) on 16 vCPUs, summing to 24 min.", "Together these used 12 vCPU-hours and 9 s of an H100.", "These runs were for 6 cuts of its faces together."]}}